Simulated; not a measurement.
{"formula": "Y2O3", "space_group": "P-3m1", "property": "Seebeck coefficient against doping and temperature", "of": {"carriers": "electrons"}, "method": {"name": "Boltzmann equation at a constant relaxation time, on r²SCAN's bands with spin–orbit coupling", "program": "The DFT code and BoltzTraP2 26.3.1"}, "notes": ["BoltzTraP2 interpolated the bands from 133 k-points that symmetry leaves distinct, and misses further points near the edges by about 1 meV.", "Each mass is that of one parabolic band with as many electrons and the same conductivity or Seebeck coefficient.", "The values without an axis are for grains of all orientations side by side.", "While one sign of carrier conducts, the coefficient depends on how the relaxation time changes with energy, and not on its length. The second set of values has scattering in proportion to the density of states, which in doped crystals missed measurements by more, nearly always falling short, and sometimes had the wrong sign.", "Doping only moves the Fermi level in the static crystal's bands, which is crude at 10²¹ per cm³. Phonon drag and polarons are left out, and whether the crystal can be so doped or so heated isn't calculated.", "The remaining notes are on the crystal's structure and ground state.", "The gap in r²SCAN is typically 20 to 30% too narrow, by our tests."], "caution": "Some of these results are doubtful; see the notes after them.", "structure": {"cell": {"a": 3.656, "c": 5.847}, "sites": [["Y", "2d", "1/3", "2/3", 0.2492], ["O", "1a", 0, 0, 0], ["O", "2d", "1/3", "2/3", 0.6467]], "relaxed_in": "r²SCAN", "starting_structure": "a calculated one from the Open Quantum Materials Database"}, "values": {"net_doping_per_cm3": [1e+18, 1e+19, 1e+20, 1e+21], "seebeck_coefficient_microvolt_per_K": {"300 K": [-528, -331, -150, -43], "600 K": [-623, -425, -234, -99], "900 K": [-695, -497, -304, -150]}, "seebeck_coefficient_with_scattering_by_density_of_states_microvolt_per_K": {"300 K": [-474, -280, -108, -2], "600 K": [-562, -365, -175, -19], "900 K": [-616, -418, -223, -53]}, "seebeck_coefficient_by_axis_microvolt_per_K": {"a": {"300 K": [-526, -329, -148, -34], "600 K": [-614, -416, -224, -70], "900 K": [-669, -471, -276, -106]}, "c": {"300 K": [-532, -336, -155, -61], "600 K": [-644, -447, -259, -146], "900 K": [-745, -547, -356, -208]}}, "conductivity_over_relaxation_time_1e18_per_ohm_m_s": {"300 K": [0.033, 0.33, 3.2, 25], "600 K": [0.03, 0.3, 2.9, 23], "900 K": [0.026, 0.26, 2.5, 21]}, "conductivity_over_relaxation_time_by_axis_1e18_per_ohm_m_s": {"a": {"300 K": [0.037, 0.37, 3.5, 25], "600 K": [0.032, 0.32, 3.1, 22], "900 K": [0.026, 0.26, 2.5, 18]}, "c": {"300 K": [0.026, 0.26, 2.6, 25], "600 K": [0.026, 0.26, 2.6, 26], "900 K": [0.026, 0.26, 2.6, 27]}}, "fermi_level_above_the_conduction_band_bottom_eV": {"300 K": [-0.09, -0.03, 0.05, 0.24], "600 K": [-0.25, -0.12, 0.01, 0.21], "900 K": [-0.43, -0.25, -0.06, 0.17]}, "conductivity_mass_in_electron_masses": {"300 K": [0.85, 0.85, 0.88, 1.1], "600 K": [0.94, 0.94, 0.96, 1.2], "900 K": [1.1, 1.1, 1.1, 1.4]}, "seebeck_mass_in_electron_masses": {"300 K": [1.3, 1.3, 1.3, 1.4], "600 K": [1.4, 1.4, 1.4, 1.8], "900 K": [1.6, 1.6, 1.6, 2.0]}, "highest_power_factor_over_relaxation_time_1e10_W_per_m_K2_s": {"300 K": 7.3, "600 K": 22, "900 K": 47}, "doping_at_that_power_factor_per_cm3": {"300 K": 1e+20, "600 K": 1e+21, "900 K": 1e+21}, "seebeck_coefficient_at_that_power_factor_microvolt_per_K": {"300 K": -137, "600 K": -99, "900 K": -150}, "with_a_coefficient_of_at_least_100_microvolt_per_K": {"highest_power_factor_over_relaxation_time_1e10_W_per_m_K2_s": {"600 K": 22}, "doping_at_that_power_factor_per_cm3": {"600 K": 9e+20}, "seebeck_coefficient_at_that_power_factor_microvolt_per_K": {"600 K": -101}}, "gap_of_these_bands_eV": 4.69}, "ground_state": {"method": "r²SCAN", "program": "dft", "energy_above_hull_meV_per_atom": 55, "magnetic_order": "none"}, "notes_on_the_results": {"notes": ["The bands have a gap of 4.69 eV, against a gap of 4.69 eV without spin–orbit coupling.", "Within 0.3 eV of their bottom, the conduction bands have minima at K (2 valleys). Valleys with a barrier of under 15 meV between them count as one.", "The highest power factor is sought among the dopings of 10¹⁷ to 10²¹ per cm³ that give the coefficient the carriers' own sign, and leave the Fermi level within 0.5 eV of the gap. At 600 and 900 K it is still rising at one of those limits. At 600 K its coefficient is under 100 μV/K in size, so the carriers' own conduction of heat would leave a poor thermoelectric.", "The remaining notes are on the crystal's structure and ground state.", "The crystal lies 55 meV per atom above another structure of this formula, a measured one (COD 1513300) in space group Ia-3."], "on_the_method": {"known_error": "In our only tests with gaps over 1 eV in r²SCAN, on three oxides and TiCoSb, whose gaps reach 2.2 eV, it fell short of all 14 measured coefficients, typically by a third."}}, "run_times": {"this_property": ["r²SCAN+SOC single point with band energies (5 atoms, 196 k-points, bands at 80 k-points): 8 s on 4 vCPUs (AMD EPYC).", "r²SCAN+SOC single point with band energies (5 atoms, 196 k-points, bands at 93 k-points): 7 s on 16 vCPUs (AMD EPYC).", "BoltzTraP2, band interpolation and Boltzmann transport (5 atoms, 8 bands, 133 irreducible k-points): 8 s on 4 vCPUs (Intel Xeon).", "BoltzTraP2, band interpolation and search for valleys (5 atoms, 8 bands, 133 irreducible k-points): 2 s on 4 vCPUs (Intel Xeon).", "Together these used 3.1 vCPU-minutes."]}}